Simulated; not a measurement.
{"formula": "Ag2CO3", "space_group": "P2_1/m", "property": "refractive index and optical absorption", "method": {"name": "r²SCAN by independent particles, moved to HSE06's gap, without excitons, local fields, phonons or spin–orbit coupling", "program": "dft", "known_error": "In our tests on 54 crystals with direct gaps over 1.2 eV, it missed the refractive index measured below the gap by 3% on average, while Abbe numbers were about a quarter too high, and absorption near the edge was often only half the measured."}, "notes": ["Local fields, which are strong in a molecule or a molecular ion, would lower the index most along its bonds, and can halve the birefringence, though they hardly changed a carbonate's.", "The onsets share the error of HSE06's gap. In our tests on 80 compounds of Cu or Ag, HSE06 missed the measured gap by 0.35 eV on average, and was usually too narrow.", "Coordinates of k are in the reciprocal axes of the conventional cell.", "The remaining notes are on the crystal's structure and ground state.", "r²SCAN puts Cu's and Ag's filled d levels too high, so such a compound's gap is typically 0.8 to 1.5 eV too narrow, and can close."], "caution": "Some of these results are doubtful; see the notes after them.", "values": {"refractive_index_at_long_wavelengths": 2.01, "electronic_permittivity": 4.03, "refractive_index_at_589_nm": 2.07, "refractive_index_at_589_nm_by_polarisation": {"at 26° from a": 1.96, "along b": 2.11, "at 30° from c": 2.15}, "birefringence_at_long_wavelengths": 0.169, "birefringence_at_589_nm": 0.193, "abbe_number": null, "onset_of_direct_absorption_at_1_per_μm_eV": 3.39, "onset_above_band_gap_eV": 1.51, "onset_of_direct_absorption_at_10_per_μm_eV": 3.83, "direct_absorption_at_589_nm_per_μm": 0, "efficiency_of_an_ideal_solar_cell_0.5_μm_thick_by_direct_absorption_percent": 3.2}, "structure": {"cell": {"a": 3.181, "b": 9.642, "c": 4.904, "beta": 93.62}, "sites": [["Ag", "4f", 0.236, 0.0716, 0.2007], ["C", "2e", 0.797, 0.25, 0.7148], ["O", "2e", 0.9738, 0.25, 0.9603], ["O", "4f", 0.2906, 0.6348, 0.4068]], "relaxed_in": "r²SCAN", "starting_structure": "a measured one from the Crystallography Open Database"}, "measured": ["The measured optical gap is 2.36 eV, from a Tauc plot for an indirect gap, at an unstated temperature, by diffuse reflectance, on a powder, taken here to be of the form with space group P2_1/m (Zhou et al., ACS Omega, 2021).", "A measured optical gap includes the effect of vibrations, which usually narrow it, by as much as 1 eV in the widest gaps. The exciton's binding lowers it too, and only some calculations include that. It can lie above a calculated one where the gap is indirect or forbidden, or where it is read from a Tauc plot, which depends on the kind of transition that is assumed."], "ground_state": {"method": "r²SCAN", "program": "dft", "energy_above_hull_meV_per_atom": 0, "magnetic_order": "none"}, "notes_on_the_results": {"notes": ["Every transition is moved up by 1.11 eV, which makes the least direct gap 2.65 eV, as in HSE06. The band gap in HSE06 is 1.88 eV, and without phonons nothing is absorbed between the two.", "The transition across r²SCAN's least direct gap, at a point near k = (0.07, 0, 0.21), is weak: its Kane energy 2|p|²/m is 0.04 eV, as a mean over polarisations. No transition at that point up to 3.0 eV higher has a mean Kane energy of 1 eV.", "Direct absorption that is under 1 per μm, but can still matter in a thick piece, begins at the least direct gap of 2.65 eV.", "Some polarisation reaches 1 per μm at 2.70 eV, and at 3.63 eV all of them do, a spread of 0.92 eV.", "Up to 10 eV, the mean ε₂, smoothed, has peaks of 3.0 at 6.0 eV and 4.8 at 8.2 eV.", "The mean index rises by 0.0607 from 656 to 486 nm, for an Abbe number of 17.7, which doesn't count, since the crystal absorbs at or near those wavelengths.", "Sunlight (AM1.5G) offers 17.5 mA/cm² above the band gap of 1.88 eV, of which a film 500 nm thick on a mirror, with no reflection at its front, absorbs 2.3. With only the radiative loss of a perfect absorber with that gap, a film's efficiency would be 3.2%. That counts only direct absorption. With so indirect a gap a real film also absorbs with a phonon's help, as silicon does, and could be far more efficient."]}, "run_times": {"this_property": ["HSE06 single point with band energies (12 atoms, 108 k-points, bands at 5 k-points): 87 s on 16 vCPUs (AMD EPYC).", "r²SCAN single point with independent-particle optics, 2 runs (12 atoms, 210 k-points): 24 s (1 k-point for the optics, 18 empty bands) and 6.2 min (34 empty bands) on 4 vCPUs (Intel Xeon).", "Together these used 50 vCPU-minutes."]}}